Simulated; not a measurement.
{"series": "On fluorinated rutile SnO₂(110), with 9.3 F per nm², one Sn atom takes one NMe₂ after another", "what_changes": "their number", "about": "These values are gathered from the members' own records, and the series may have further members that aren't given here. A pair of members is compared in the methods that have both. The methods disagree on it if two put it in opposite orders, each by more than any stated margin, and it's otherwise too close to tell if one is within that margin. Signs are counted likewise. A percentage is null where the mean size is within the margin. Agreement between methods doesn't show that they're right.", "quantities": [{"quantity": "the energy of the whole removal from this site, in eV", "methods_and_checks": ["A model of a step in thermal atomic layer etching. Materials and reagents are varied systematically, so this pair needn't be a known or workable etch. Each value is the energy of its equation's right side less the left, so a large positive one is a very unfavourable step. What isn't in square brackets is a gas. Each gas is the one written molecule, though some would condense or form dimers, as those of Al and Ga do strongly. Plane-wave PAW DFT, with no zero-point terms. Learned potentials proposed the structures, r²SCAN+rVV10 converged them, and any other method is a single point on those. RPBE has no dispersion term, so can put a state that dispersion binds, as it does a large adsorbed molecule, far too high. This sort missed our check against the temperatures at which chlorosilanes and TiCl₄ begin to etch fluoride powders, which tests only an order. Over 17 cases, the energy of an atom's whole removal from one flat face in r²SCAN+rVV10 put 28 of 38 like pairs (74%) in the measured order, where the mark was 75% and chance gives 50%. Those cases rest on seven slabs, and no other ligand or sort of surface was tested. With two or more ligands on the atom, one search alone can miss a far lower form. "], "members": [{"member": "1", "note": "[surface] + HNMe₂ → [vacancy] + SnF₃(NMe₂) + HF. Its own record lists a doubt.", "r²SCAN+rVV10": 6.28, "HSE06-D3(BJ)": 5.98, "rev-vdW-DF2": 4.94, "RPBE": 3.06, "ωB97M-V": 6.27}, {"member": "2", "note": "[surface] + 2 HNMe₂ → [vacancy] + SnF₂(NMe₂)₂ + 2 HF. Its own record lists a doubt.", "r²SCAN+rVV10": 6.8, "HSE06-D3(BJ)": 6.41, "rev-vdW-DF2": 5.4, "RPBE": 3.69, "ωB97M-V": 6.72}, {"member": "3", "note": "[surface] + 3 HNMe₂ → [vacancy] + SnF(NMe₂)₃ + 3 HF. Its own record lists a doubt.", "r²SCAN+rVV10": 7.53, "HSE06-D3(BJ)": 7.05, "rev-vdW-DF2": 6.06, "RPBE": 4.58, "ωB97M-V": 7.37}, {"member": "4", "note": "[surface] + 4 HNMe₂ → [vacancy] + Sn(NMe₂)₄ + 4 HF. Its own record lists a doubt.", "r²SCAN+rVV10": 8.34, "HSE06-D3(BJ)": 7.76, "rev-vdW-DF2": 6.82, "RPBE": 5.62, "ωB97M-V": 8.12}], "agreement": {"margin": 0.03, "all methods but RPBE": {"on_each_member's_sign": {"agree": 4, "disagree": 0}, "on_each_pair's_order": {"agree": 6, "disagree": 0}}, "all methods": {"on_each_member's_sign": {"agree": 4, "disagree": 0}, "on_each_pair's_order": {"agree": 6, "disagree": 0}}, "HSE06-D3(BJ) against r²SCAN+rVV10": {"on_each_member's_sign": {"agree": 4, "disagree": 0}, "on_each_pair's_order": {"agree": 6, "disagree": 0}, "mean_difference": -0.438, "mean_absolute_difference_as_percent_of_the_mean_size": 6.0, "mean_absolute_difference_in_changes_between_members_as_percent_of_their_mean_size": 13.5}, "rev-vdW-DF2 against r²SCAN+rVV10": {"on_each_member's_sign": {"agree": 4, "disagree": 0}, "on_each_pair's_order": {"agree": 6, "disagree": 0}, "mean_difference": -1.43, "mean_absolute_difference_as_percent_of_the_mean_size": 19.8, "mean_absolute_difference_in_changes_between_members_as_percent_of_their_mean_size": 8.8}, "ωB97M-V against r²SCAN+rVV10": {"on_each_member's_sign": {"agree": 4, "disagree": 0}, "on_each_pair's_order": {"agree": 6, "disagree": 0}, "mean_difference": -0.118, "mean_absolute_difference_as_percent_of_the_mean_size": 1.6, "mean_absolute_difference_in_changes_between_members_as_percent_of_their_mean_size": 10.3}, "RPBE against r²SCAN+rVV10": {"on_each_member's_sign": {"agree": 4, "disagree": 0}, "on_each_pair's_order": {"agree": 6, "disagree": 0}, "mean_difference": -3.0, "mean_absolute_difference_as_percent_of_the_mean_size": 41.5, "mean_absolute_difference_in_changes_between_members_as_percent_of_their_mean_size": 24.0}}}, {"quantity": "the energy of the whole removal from this site by that reagent, in eV", "methods_and_checks": ["A model of a step in thermal atomic layer etching. Materials and reagents are varied systematically, so this pair needn't be a known or workable etch. Each value is the energy of its equation's right side less the left, so a large positive one is a very unfavourable step. What isn't in square brackets is a gas. Each gas is the one written molecule, though some would condense or form dimers, as those of Al and Ga do strongly. Plane-wave PAW DFT, with no zero-point terms. Learned potentials proposed the structures, r²SCAN+rVV10 converged them, and any other method is a single point on those. RPBE has no dispersion term, so can put a state that dispersion binds, as it does a large adsorbed molecule, far too high. This sort missed our check against the temperatures at which chlorosilanes and TiCl₄ begin to etch fluoride powders, which tests only an order. Over 17 cases, the energy of an atom's whole removal from one flat face in r²SCAN+rVV10 put 28 of 38 like pairs (74%) in the measured order, where the mark was 75% and chance gives 50%. Those cases rest on seven slabs, and no other ligand or sort of surface was tested. With two or more ligands on the atom, one search alone can miss a far lower form. "], "members": [{"member": "1", "note": "[surface] + Ga(NMe₂)₃ → [vacancy] + SnF₃(NMe₂) + GaF(NMe₂)₂. Its own record lists a doubt.", "r²SCAN+rVV10": 5.55, "HSE06-D3(BJ)": 5.3, "rev-vdW-DF2": 4.25, "RPBE": 2.15, "ωB97M-V": 5.57}, {"member": "2", "note": "[surface] + 2 Ga(NMe₂)₃ → [vacancy] + SnF₂(NMe₂)₂ + 2 GaF(NMe₂)₂. Its own record lists a doubt.", "r²SCAN+rVV10": 5.33, "HSE06-D3(BJ)": 5.04, "rev-vdW-DF2": 4.01, "RPBE": 1.87, "ωB97M-V": 5.32}, {"member": "3", "note": "[surface] + 3 Ga(NMe₂)₃ → [vacancy] + SnF(NMe₂)₃ + 3 GaF(NMe₂)₂. Its own record lists a doubt.", "r²SCAN+rVV10": 5.32, "HSE06-D3(BJ)": 5.0, "rev-vdW-DF2": 3.99, "RPBE": 1.85, "ωB97M-V": 5.28}, {"member": "4", "note": "[surface] + 4 Ga(NMe₂)₃ → [vacancy] + Sn(NMe₂)₄ + 4 GaF(NMe₂)₂. Its own record lists a doubt.", "r²SCAN+rVV10": 5.4, "HSE06-D3(BJ)": 5.03, "rev-vdW-DF2": 4.05, "RPBE": 1.97, "ωB97M-V": 5.32}], "agreement": {"margin": 0.03, "all methods but RPBE": {"on_each_member's_sign": {"agree": 4, "disagree": 0}, "on_each_pair's_order": {"agree": 3, "disagree": 0, "too_close_to_tell": 3}}, "all methods": {"on_each_member's_sign": {"agree": 4, "disagree": 0}, "on_each_pair's_order": {"agree": 3, "disagree": 0, "too_close_to_tell": 3}}, "HSE06-D3(BJ) against r²SCAN+rVV10": {"on_each_member's_sign": {"agree": 4, "disagree": 0}, "on_each_pair's_order": {"agree": 3, "disagree": 0, "too_close_to_tell": 3}, "mean_difference": -0.308, "mean_absolute_difference_as_percent_of_the_mean_size": 5.7, "mean_absolute_difference_in_changes_between_members_as_percent_of_their_mean_size": 51.3}, "rev-vdW-DF2 against r²SCAN+rVV10": {"on_each_member's_sign": {"agree": 4, "disagree": 0}, "on_each_pair's_order": {"agree": 5, "disagree": 0, "too_close_to_tell": 1}, "mean_difference": -1.33, "mean_absolute_difference_as_percent_of_the_mean_size": 24.5, "mean_absolute_difference_in_changes_between_members_as_percent_of_their_mean_size": 21.1}, "ωB97M-V against r²SCAN+rVV10": {"on_each_member's_sign": {"agree": 4, "disagree": 0}, "on_each_pair's_order": {"agree": 4, "disagree": 0, "too_close_to_tell": 2}, "mean_difference": -0.0275, "mean_absolute_difference_as_percent_of_the_mean_size": 0.7, "mean_absolute_difference_in_changes_between_members_as_percent_of_their_mean_size": 43.4}, "RPBE against r²SCAN+rVV10": {"on_each_member's_sign": {"agree": 4, "disagree": 0}, "on_each_pair's_order": {"agree": 5, "disagree": 0, "too_close_to_tell": 1}, "mean_difference": -3.44, "mean_absolute_difference_as_percent_of_the_mean_size": 63.7, "mean_absolute_difference_in_changes_between_members_as_percent_of_their_mean_size": 31.6}}}]}